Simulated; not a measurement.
{"formula": "C22H14N2", "space_group": "P-1", "property": "electric field gradients and quadrupole couplings", "method": {"name": "r²SCAN+rVV10", "program": "dft", "known_error": "In our tests on 74 crystals, 83 quadrupole couplings of various elements lay typically 10% from the measured ones, and within 25% four times in five, though small ones can be far off."}, "notes": ["The gradients are for atoms at rest. Vzz is the tensor's principal value of largest size. A coupling is the size of eQVzz/h, for the isotope's tabulated quadrupole moment Q (Stone, IAEA, INDC(NDS)-0833, 2021). A site's number counts its element's sites in the structure's order.", "Our tests had no ²H, and no ¹⁴N in a molecule. Where water or a CH₃, NH₃ or NH₄ group turns, a measured coupling is an average, and can be far smaller.", "The remaining notes are on the crystal's structure and ground state.", "In a crystal of molecules, the gap in r²SCAN+rVV10 was typically 35 to 45% narrower than by G₀W₀ in our tests."], "caution": "Some of these results are doubtful; see the notes after them.", "values": {"sites": {"C1": {"Vzz_1e21_V_per_m2": 2.85, "asymmetry": 0.2}, "C2": {"Vzz_1e21_V_per_m2": 2.86, "asymmetry": 0.21}, "C3": {"Vzz_1e21_V_per_m2": 3.1, "asymmetry": 0.57}, "C4": {"Vzz_1e21_V_per_m2": 3.09, "asymmetry": 0.58}, "C5": {"Vzz_1e21_V_per_m2": 2.04, "asymmetry": 0.94}, "C6": {"Vzz_1e21_V_per_m2": 2.98, "asymmetry": 0.19}, "C7": {"Vzz_1e21_V_per_m2": 2.61, "asymmetry": 0.78}, "C8": {"Vzz_1e21_V_per_m2": 2.85, "asymmetry": 0.23}, "C9": {"Vzz_1e21_V_per_m2": -2.42, "asymmetry": 0.03}, "C10": {"Vzz_1e21_V_per_m2": -2.24, "asymmetry": 0.22}, "C11": {"Vzz_1e21_V_per_m2": -3.0, "asymmetry": 0.08}, "H1": {"Vzz_1e21_V_per_m2": 2.89, "asymmetry": 0.07, "isotope": "2H", "quadrupole_coupling_size_MHz": 0.2, "highest_NQR_line_MHz": 0.153}, "H2": {"Vzz_1e21_V_per_m2": 2.87, "asymmetry": 0.06, "isotope": "2H", "quadrupole_coupling_size_MHz": 0.198, "highest_NQR_line_MHz": 0.152}, "H3": {"Vzz_1e21_V_per_m2": 2.81, "asymmetry": 0.08, "isotope": "2H", "quadrupole_coupling_size_MHz": 0.194, "highest_NQR_line_MHz": 0.15}, "H4": {"Vzz_1e21_V_per_m2": 2.77, "asymmetry": 0.07, "isotope": "2H", "quadrupole_coupling_size_MHz": 0.191, "highest_NQR_line_MHz": 0.147}, "H5": {"Vzz_1e21_V_per_m2": 2.87, "asymmetry": 0.06, "isotope": "2H", "quadrupole_coupling_size_MHz": 0.199, "highest_NQR_line_MHz": 0.152}, "H6": {"Vzz_1e21_V_per_m2": 2.62, "asymmetry": 0.01, "isotope": "2H", "quadrupole_coupling_size_MHz": 0.181, "highest_NQR_line_MHz": 0.136}, "H7": {"Vzz_1e21_V_per_m2": 2.86, "asymmetry": 0.06, "isotope": "2H", "quadrupole_coupling_size_MHz": 0.198, "highest_NQR_line_MHz": 0.152}, "N": {"Vzz_1e21_V_per_m2": -9.54, "asymmetry": 0.32, "Vzz_axis": "at 59° to its shortest bond (to C)", "isotope": "14N", "quadrupole_coupling_size_MHz": 4.71, "highest_NQR_line_MHz": 3.91}}}, "structure": {"cell": {"a": 6.29, "b": 6.945, "c": 9.511, "alpha": 103.15, "beta": 99.68, "gamma": 91.79}, "sites": [["C", "2i", 0.0216, 0.4936, 0.3558], ["C", "2i", 0.0632, 1.0022, 0.3177], ["C", "2i", 0.0942, 0.0625, 0.8068], ["C", "2i", 0.1373, 0.7465, 0.0713], ["C", "2i", 0.1815, 0.5532, 0.6132], ["C", "2i", 0.2, 0.5454, 0.467], ["C", "2i", 0.2695, 0.9318, 0.3176], ["C", "2i", 0.3067, 0.8028, 0.189], ["C", "2i", 0.3643, 0.6137, 0.727], ["C", "2i", 0.4318, 0.9826, 0.4447], ["C", "2i", 0.479, 0.3299, 0.1776], ["H", "2i", 0.0399, 0.4874, 0.2437], ["H", "2i", 0.0271, 0.1038, 0.4138], ["H", "2i", 0.1634, 0.6442, 0.9721], ["H", "2i", 0.2547, 0.0085, 0.8091], ["H", "2i", 0.3555, 0.5808, 0.4413], ["H", "2i", 0.3369, 0.2808, 0.0938], ["H", "2i", 0.4627, 0.743, 0.1831], ["N", "2i", 0.0613, 0.1904, 0.9281]], "relaxed_in": "r²SCAN+rVV10", "starting_structure": "a measured one from the Crystallography Open Database"}, "ground_state": {"method": "r²SCAN+rVV10", "program": "dft", "energy_above_hull_meV_per_atom": 356, "magnetic_order": "none"}, "notes_on_the_results": {"notes": ["By Löwdin's projections, N's p orbital along the axis of Vzz holds 1.61 electrons, and the two across it 1.14 each on average. These counts move charge from anions to cations, so they compare only between sites with like neighbours, and to about 0.03 electron. In our tests such counts followed large changes of a gradient, but not always those of about 10%.", "Where the asymmetry is near 1, Vzz's sign and axis say little.", "The remaining notes are on the crystal's structure and ground state.", "Its volume ends 7% smaller than in the measured structure from which it began. The calculation leaves out thermal and zero-point expansion."]}, "run_times": {"this_property": ["r²SCAN+rVV10 single point with electric field gradients (38 atoms, 112 k-points): 12 s on 16 vCPUs (AMD EPYC).", "r²SCAN+rVV10 single point (38 atoms, 112 k-points): 29 s on 16 vCPUs (Intel Xeon).", "Together these used 11 vCPU-minutes."]}}